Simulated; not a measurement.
{"formula": "AgGaTe2", "space_group": "I-42d", "property": "relaxed structure and ground state", "method": {"name": "BEEF-vdW", "program": "VASP 6.6.1", "in_general": "The crystal is relaxed with density functional theory in VASP, a plane-wave PAW code, using BEEF-vdW, a nonlocal van der Waals functional that was trained on molecules, solids and surfaces, with spin. DFT starts from a learned potential's guess (PET-MAD or PET-OMat) where that lies near the starting structure, and from the starting structure too where the guess goes far. A few collinear magnetic orders are tried wherever a moment survives, and the relaxation keeps the starting symmetry unless such an order lowers it. All this is at 0 K, for perfectly ordered crystals, without zero-point energy, spin–orbit coupling or a Hubbard U. VASP gives the energies, forces and stresses, and our own optimiser moves the atoms and the cell, with the stress corrected for the finite cutoff.", "caveats": ["Spin–orbit coupling, which is left out, may narrow or close this gap. In our tests on 257 tellurides, pooled over methods from PBE and r²SCAN to hybrids and G₀W₀, it took 0.2 eV off the gap in the median, and up to 0.6."]}, "values": {"volume_Å3_per_atom": 32.66, "density_g_per_cm3": 5.5, "formation_energy_eV_per_atom": -0.281, "band_gap_eV": 0.14, "least_direct_gap_eV": 0.14, "magnetic_order": "none"}, "structure": {"cell": {"a": 6.502, "c": 12.361}, "sites": [["Ag", "4a", 0, 0, 0], ["Ga", "4b", 0, 0, 0.5], ["Te", "8d", 0.2692, 0.25, 0.125]], "relaxed_in": "BEEF-vdW", "starting_structure": "a measured one from the Crystallography Open Database", "before_relaxation": {"space_group": "I-42d", "cell": {"a": 6.288, "c": 11.94}, "sites": [["Ag", "4a", 0, 0, 0], ["Ga", "4b", 0, 0, 0.5], ["Te", "8d", 0.26, 0.25, 0.125]]}}, "measured": ["Measured at an unlisted temperature: a = 6.288 Å and c = 11.940 Å (Hahn et al., Zeitschrift für anorganische und allgemeine Chemie, 1953; COD 1509354). The relaxed volume is 10.7% larger. In the measured cell, the relaxed fractional coordinates put every atom within 0.06 Å of its measured place."], "notes_on_the_results": {"notes": ["Relaxed AgGaTe₂: space group I-42d, 8 atoms in the primitive cell, 32.66 Å³ per atom, 5.50 g/cm³", "Neighbours: Ag has 4 Te at 2.84 Å [AgTe₄ tetrahedron, angles 107 to 114°]. Ga has 4 Te at 2.70 Å [GaTe₄ tetrahedron]. Te has 2 Ga at 2.70 Å and 2 Ag at 2.84 Å.", "Formation energy: −0.281 eV per atom, from fcc Ag (space group Fm-3m), α-Ga (space group Cmce) and trigonal Te (space group P3_121).", "Magnetism: no moments survive from a start with parallel spins.", "Band gap (BEEF-vdW): 0.14 eV, direct, at Γ. Spin–orbit coupling, which is left out, may narrow or close this gap. In our tests on 257 tellurides, pooled over methods from PBE and r²SCAN to hybrids and G₀W₀, it took 0.2 eV off the gap in the median, and up to 0.6."]}, "run_times": {"this_calculation": ["VASP, BEEF-vdW single point, 3 runs (8 atoms): from 67 s (75 k-points) to 2.6 min (128 k-points) on 16 vCPUs (AMD EPYC), summing to 5.0 min.", "The learned potential PET-OMat, finite-difference Hessian to precondition DFT's relaxation (8 atoms): 7 s on 4 vCPUs (Intel Xeon).", "VASP, BEEF-vdW relaxation (8 atoms, 36 k-points, 3 steps): 2.8 min on 16 vCPUs (AMD EPYC).", "VASP, BEEF-vdW single point with band energies (8 atoms, 75 k-points, bands at 67 k-points): 3.1 min on 16 vCPUs (AMD EPYC).", "Together these used 2.9 vCPU-hours."]}}